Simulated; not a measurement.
{"material": "amorphous Sb₄₀Se₆₀", "family": "infrared chalcogenide glasses", "design": {"base": "Se", "second": "Sb", "second_percent": 40, "third": null, "third_percent": 0, "fourth": null, "fourth_percent": 0}, "nominal_atomic_percent": {"Sb": 40.0, "Se": 60.0}, "method": "One cell of this glass, which learned potentials quenched from the melt and DFT then relaxed. One cell's values scatter about the glass's. The melts were cooled under a load, which was chosen to bring six trial glasses near their measured densities. So fast a quench leaves more disorder than a real glass has, and the composition may really crystallise or unmix. VASP then calculated the cells in r²SCAN+rVV10 at one k-point, without spin. A cell counts as relaxed if no force is over 0.15 eV/Å. A learned potential proposes how the ions follow a strain or a field, and directions in which it slides are pinned. That can leave one cell's modulus a fifth too high. The moduli are Voigt's averages, an upper bound. Neighbours are counted within 0.4 Å of the sum of their covalent radii but not across four-membered rings, and their means are over the atoms. The mean bond length averages each kind of bond's median. The formation energy is from the elements' crystals and molecules, whose runs had their own cutoff and k-meshes, with no correction. The electrons' responses are plain r²SCAN's. The spectrum is of independent electrons on a finer mesh, with the empty bands raised by HSE06's shift. Tauc's line is fitted where α is 100,000 to 400,000 per cm. The index is at 1550 nm, from that spectrum alone. The index leaves out the defects' absorption, below the Tauc gap or under 0.25 eV in r²SCAN. A nearly gapless cell's index can be a fifth from the others'.", "check_against_measurements": {"summary": "Against measurements on chalcogenide films and glasses, this method's mean error, and its root-mean-square error in a change, were: density 3% low and 4% (32 cases, and 1 with no value); Young's modulus 14% low and 20% (32 cases); index 7% high and 11% (18 cases); dielectric constant κ 4% high and 24% (8 cases, and 2 with no value); Tauc gap 22% low and 29% (27 cases). Over amorphous materials of all sorts, they were 1% high and 2% for 50 bond lengths, and 1% high and 13% for 53 coordination numbers. Between like materials the Tauc gap did no better than predicting no change. There were too few cases to judge dielectric constant κ. No formation energy or thermal conductivity was compared.", "properties": {"density": {"bar": "met", "least_change_taken_as_resolved": "10%"}, "Young's modulus": {"bar": "missed, with an error in a change of 20%, against a bar of 13% and 44% for predicting no change", "least_change_taken_as_resolved": "22%"}, "refractive index": {"bar": "missed, with an error in a change of 11%, against a bar of 3.5% and 22% for predicting no change", "least_change_taken_as_resolved": "13%"}, "mean bond length": {"bar": "missed, with an error in a change of 2.7% among films, against a bar of 2% and 22% for predicting no change", "least_change_taken_as_resolved": "4%"}, "mean coordination number": {"bar": "missed, with an error in a change of 13% (15% among films), against a bar of 10% and 69% for predicting no change", "least_change_taken_as_resolved": "17%"}}, "failed": {"Tauc gap, between like materials": "an error in a change of 29%, against a bar of 9% and 24% for predicting no change"}}, "atoms_in_the_cell": {"Sb": 40, "Se": 60}, "density_g_per_cm3": 5.237, "youngs_modulus_gpa": 19.638, "mean_coordination": 2.46, "mean_bond_length_angstrom": 2.644, "formation_energy_ev_per_atom": -0.183, "bulk_modulus_gpa": 16.391, "shear_modulus_gpa": 7.551, "failures": [], "structure_from_the_learned_potential": {"cubic_cell_side_angstrom": 14.423, "positions_angstrom": {"Sb": [[14.032, 5.459, 2.361], [1.54, 2.411, 12.266], [1.88, 8.78, 0.735], [9.917, 12.857, 6.046], [10.855, 4.225, 4.843], [12.472, 2.892, 0.123], [7.537, 1.925, 5.41], [13.032, 1.614, 7.223], [1.727, 0.346, 5.658], [11.565, 10.103, 14.297], [9.654, 6.598, 13.574], [3.862, 12.416, 0.199], [0.99, 8.611, 4.171], [10.086, 14.117, 1.267], [9.355, 1.822, 10.182], [7.04, 3.454, 13.264], [14.042, 13.613, 13.406], [4.419, 4.453, 3.639], [4.673, 12.32, 7.375], [4.313, 1.618, 1.293], [13.275, 1.62, 3.449], [0.966, 10.965, 7.723], [3.564, 3.497, 7.274], [9.312, 12.57, 10.594], [4.91, 6.247, 14.194], [3.883, 6.964, 8.518], [5.779, 0.172, 10.553], [4.712, 8.852, 3.357], [10.662, 9.113, 8.055], [13.382, 12.502, 9.887], [8.221, 5.986, 6.968], [7.987, 9.895, 1.302], [6.739, 13.612, 2.704], [0.074, 5.605, 7.932], [7.896, 9.355, 4.972], [2.0, 10.628, 11.659], [6.801, 9.056, 9.609], [11.235, 4.675, 9.71], [11.79, 9.947, 4.29], [14.319, 6.315, 12.706]], "Se": [[14.11, 10.662, 3.267], [7.277, 1.785, 2.779], [4.164, 14.031, 2.99], [6.258, 13.481, 0.041], [0.854, 8.554, 6.779], [9.532, 11.822, 14.132], [7.52, 10.155, 11.89], [6.994, 4.96, 0.934], [0.867, 10.953, 14.079], [2.655, 12.312, 5.591], [6.335, 7.804, 6.348], [8.246, 5.192, 11.723], [8.499, 0.122, 12.053], [3.313, 10.532, 8.847], [4.556, 9.844, 0.904], [0.83, 0.574, 8.102], [10.246, 8.635, 1.686], [11.071, 8.463, 12.294], [5.873, 10.955, 4.439], [1.12, 4.349, 13.947], [12.263, 11.086, 6.583], [13.449, 1.482, 12.173], [10.044, 11.832, 3.605], [3.368, 6.315, 1.902], [6.842, 12.436, 9.609], [12.603, 13.758, 1.403], [6.963, 7.723, 2.714], [10.108, 1.926, 14.241], [1.239, 13.142, 11.02], [13.441, 6.931, 4.397], [3.973, 0.071, 8.598], [12.607, 6.878, 9.208], [7.48, 8.419, 13.519], [2.906, 5.408, 5.538], [2.431, 7.714, 12.904], [10.181, 3.596, 7.55], [8.858, 7.45, 9.451], [13.686, 7.433, 0.611], [7.31, 13.755, 5.78], [4.495, 4.024, 12.853], [7.062, 1.921, 9.056], [11.561, 4.755, 2.068], [4.884, 2.132, 5.472], [12.059, 12.409, 12.138], [14.123, 3.21, 5.476], [2.278, 0.715, 14.152], [8.399, 4.895, 4.385], [10.438, 14.254, 8.88], [8.656, 10.841, 7.294], [13.578, 3.399, 9.281], [13.867, 9.971, 9.817], [5.06, 7.558, 10.759], [10.765, 1.627, 4.167], [13.78, 13.941, 4.873], [5.401, 4.82, 8.484], [11.93, 4.79, 12.819], [1.896, 5.735, 9.79], [10.257, 7.447, 6.046], [2.563, 2.9, 2.715], [4.322, 11.667, 12.22]]}}, "structure_relaxed_by_dft": {"cubic_cell_side_angstrom": 14.497, "positions_angstrom": {"Sb": [[13.965, 5.458, 2.546], [1.527, 2.344, 12.555], [1.886, 8.776, 0.686], [9.768, 12.983, 5.968], [10.735, 4.19, 5.127], [12.436, 2.936, 0.351], [7.817, 2.256, 5.283], [13.019, 1.792, 7.22], [1.651, 0.46, 5.771], [11.629, 9.835, 14.285], [9.842, 6.277, 13.627], [4.003, 12.37, 0.219], [0.845, 8.587, 4.097], [10.147, 14.428, 1.547], [9.509, 1.933, 10.316], [6.991, 3.4, 13.421], [14.038, 13.6, 13.527], [4.613, 4.481, 3.638], [4.727, 12.542, 7.454], [4.364, 1.571, 1.229], [13.398, 1.31, 3.332], [0.975, 10.95, 7.706], [3.732, 3.571, 7.247], [9.394, 12.714, 10.428], [4.97, 6.31, 14.24], [3.915, 7.049, 8.643], [5.924, 0.286, 10.697], [4.646, 8.84, 3.28], [10.618, 9.291, 7.987], [13.522, 12.656, 9.953], [8.036, 6.216, 7.172], [8.167, 9.983, 1.099], [6.772, 13.587, 2.879], [0.259, 5.601, 7.815], [7.781, 9.43, 4.96], [2.085, 10.734, 11.682], [6.756, 9.177, 9.709], [11.438, 5.216, 9.681], [11.718, 9.911, 4.25], [14.341, 6.197, 12.861]], "Se": [[14.102, 10.698, 3.299], [7.428, 1.714, 2.722], [4.21, 14.144, 3.016], [6.411, 13.361, 0.139], [1.381, 8.602, 6.669], [9.717, 11.599, 14.158], [7.692, 10.167, 11.933], [6.996, 4.96, 0.981], [0.966, 10.989, 14.132], [2.696, 12.571, 5.719], [6.188, 8.008, 6.51], [8.312, 5.034, 11.821], [8.661, 0.088, 12.082], [3.316, 10.694, 8.902], [4.562, 9.735, 0.776], [0.812, 0.899, 8.199], [10.264, 8.512, 1.658], [11.204, 8.087, 12.29], [5.732, 11.021, 4.386], [1.005, 4.279, 14.239], [12.297, 10.889, 6.603], [13.539, 1.448, 12.372], [9.867, 11.75, 3.599], [3.48, 6.372, 1.919], [6.862, 12.602, 9.663], [12.626, 13.551, 1.369], [6.97, 7.748, 2.887], [10.127, 1.947, 14.383], [1.307, 13.219, 11.089], [13.281, 7.019, 4.498], [4.052, 0.196, 8.736], [12.854, 7.159, 8.658], [7.629, 8.375, 13.496], [3.022, 5.438, 5.492], [2.382, 7.575, 12.981], [10.236, 3.77, 7.736], [8.718, 7.448, 9.517], [13.74, 7.366, 0.661], [7.329, 13.92, 5.825], [4.528, 4.112, 12.846], [7.198, 2.024, 9.2], [11.528, 4.799, 2.134], [5.09, 2.225, 5.498], [12.12, 12.423, 12.169], [14.006, 3.229, 5.266], [2.195, 0.639, 14.439], [8.29, 4.846, 4.438], [10.481, 14.484, 8.809], [8.642, 11.012, 7.385], [13.6, 3.654, 9.299], [14.004, 10.116, 9.84], [4.992, 7.724, 10.898], [10.822, 1.357, 3.746], [13.752, 13.99, 5.187], [5.488, 4.922, 8.605], [11.963, 4.575, 12.822], [1.93, 5.748, 9.818], [10.1, 7.584, 6.023], [2.728, 2.995, 2.643], [4.42, 11.792, 12.242]]}}, "run_times": ["melt and quench on a learned NEP in LAMMPS, and an anneal on PET-MAD-S 1.6, 6 runs (100 atoms): 774 to 1,370 s each on 4 vCPUs (AMD EPYC, Intel Xeon).", "r²SCAN+rVV10 relaxation in VASP, 6 runs (100 atoms): 333 to 1,267 s each on 16 vCPUs (AMD EPYC, Intel Xeon).", "r²SCAN response to a field in VASP, 3 runs (100 atoms): 1,428 to 6,536 s each on 16 vCPUs (AMD EPYC, Intel Xeon).", "r²SCAN+rVV10 force constants in VASP, 3 runs (100 atoms): 419 to 495 s each on 16 vCPUs (AMD EPYC, Intel Xeon).", "r²SCAN+rVV10 elastic constants in VASP, 6 runs (100 atoms): 641 to 1,276 s each on 16 vCPUs (AMD EPYC, Intel Xeon).", "HSE06 levels in VASP, 4 runs (100 atoms): 137 to 197 s each on 16 vCPUs (AMD EPYC, Intel Xeon).", "r²SCAN optical spectrum in VASP, 4 runs (100 atoms): 421 to 654 s each on 16 vCPUs (AMD EPYC, Intel Xeon).", "r²SCAN response to a field in VASP, with no result: 73 s on 16 vCPUs (Intel Xeon)."]}